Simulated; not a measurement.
{"formula": "Y3NiPd2", "space_group": "P2_1/m", "property": "relaxed structure and formation energy", "method": {"name": "r²SCAN", "program": "dft", "known_error": "On alloys and other crystals with few anions or none in our tests, it missed measured formation enthalpies by 0.05 eV per atom and volumes by 1.5% on average. Its competing phases and elements may have used any of our builds. Put on one zero, their energies agreed within 0.13 meV per atom in nine of ten, but about one magnetic run in fifty ended in another state."}, "notes": ["A learned potential took the relaxation's first steps, and DFT finished it. No distortion of lower symmetry was looked for, except any that an order of spins or orbitals brings, so the crystal may be unstable against one.", "The hull is built from a list of measured and predicted phases of these elements, in the same method. Most of those were relaxed by a learned potential and then loosely by DFT, which in a few left the potential's cell as it was.", "In our tests the cohesive energies of 22 transition metals missed by 0.4 eV per atom on average, and a compound carries its elements' errors in proportion.", "The states at the Fermi level are averaged over about 0.1 eV.", "A label such as Y1 counts that element's sites, in the structure's order.", "The formation energy is relative to hcp Y (ferromagnetic in r²SCAN, unlike the real metal; the moments lower that metal by about 40 meV per Y atom), ferromagnetic fcc Ni and fcc Pd (ferromagnetic in r²SCAN, unlike the real metal; the moments lower that metal by about 10 meV per Pd atom).", "Our list of phases has no other structure of this formula, so none was compared."], "values": {"formation_energy_eV_per_atom": -0.723, "energy_above_hull_meV_per_atom": 16, "cohesive_energy_eV_per_atom": 4.93, "band_gap_eV": 0.0, "states_at_fermi_level_per_eV_per_atom": 0.68, "unenhanced_sommerfeld_coefficient_mJ_per_K2_per_mol_of_atoms": 1.6, "density_g_per_cm3": 6.91, "volume_Å3_per_atom": 21.57, "magnetic_order": "none", "dimensions_of_bonding": 3, "is_polar": false, "nearest_neighbours_Å": {"Ni–Pd": 2.76, "Pd–Pd": 2.85, "Y–Pd": 2.89}, "neighbours": {"Y1": "5 Pd at 2.92 to 3.07 Å, 2 Ni at 2.94 Å and 8 Y at 3.65 to 3.79 Å", "Y2": "3 Pd (1 at 2.89 and 2 at 2.98 Å), 4 Ni (1 at 2.92, 2 at 2.95 and 1 at 2.97 Å) and 8 Y at 3.65 to 3.74 Å", "Y3": "6 Pd at 2.89 to 2.98 Å, 1 Ni at 2.91 Å and 8 Y at 3.65 to 3.79 Å", "Ni": "2 Pd at 2.76 Å and 7 Y at 2.91 to 2.97 Å", "Pd1": "2 Ni at 2.76 Å and 7 Y at 2.89 to 2.98 Å", "Pd2": "2 Pd at 2.85 Å and 7 Y at 2.89 to 3.07 Å"}, "lowest_mixture_of_other_formulas": [{"formula": "YPd", "space_group": "Cmcm", "share_of_atoms": 0.667, "formation_energy_eV_per_atom": -0.921, "structure_is_from": "the Materials Project"}, {"formula": "YNi", "space_group": "Pnma", "share_of_atoms": 0.333, "formation_energy_eV_per_atom": -0.374, "structure_is_from": "the Materials Project"}], "energy_above_that_mixture_meV_per_atom": 16}, "structure": {"cell": {"a": 5.508, "b": 4.446, "c": 10.65, "beta": 97.17}, "sites": [["Y", "2e", 0.0952, 0.25, 0.2831], ["Y", "2e", 0.2392, 0.25, 0.9575], ["Y", "2e", 0.3878, 0.25, 0.6246], ["Ni", "2e", 0.7203, 0.25, 0.8593], ["Pd", "2e", 0.5719, 0.25, 0.1902], ["Pd", "2e", 0.8553, 0.25, 0.5285]], "relaxed_in": "r²SCAN", "before_relaxation": {"source": "a guess, made by putting other elements into another crystal's structure, and relaxing or resizing it with learned potentials", "space_group": "P2_1/m", "cell": {"a": 5.517, "b": 4.48, "c": 10.625, "beta": 97.22}, "sites": [["Y", "2e", 0.0968, 0.25, 0.2832], ["Y", "2e", 0.241, 0.25, 0.9573], ["Y", "2e", 0.3883, 0.25, 0.6247], ["Ni", "2e", 0.7195, 0.25, 0.8595], ["Pd", "2e", 0.5744, 0.25, 0.1906], ["Pd", "2e", 0.8546, 0.25, 0.5276]]}}, "notes_on_the_results": {"notes": ["The relaxed crystal is itself among the listed phases, one built by analogy with a form of Dy₃NiPd₂.", "No lower state came from starting with parallel or opposed spins."]}, "run_times": {"relaxation_and_ground_state": ["The learned potential PET-OMat, first guess at the structure, which DFT may not use (12 atoms): 8 s on 4 vCPUs (AMD EPYC).", "r²SCAN single point, 2 runs (12 atoms): 19 s (144 k-points, light settings) and 24 s (50 k-points, spin-polarised) on 4 vCPUs (AMD EPYC).", "r²SCAN single point, 10 runs (12 atoms): from 9 s to 21 s (both of those: 144 k-points, spin-polarised, light settings) on 16 vCPUs (AMD EPYC), summing to 2.3 min.", "r²SCAN relaxation (12 atoms, 168 k-points, 5 steps): 12 s on 16 vCPUs (AMD EPYC).", "r²SCAN single point with band energies (12 atoms, 180 k-points, bands at 254 k-points): 19 s on 16 vCPUs (AMD EPYC).", "Together these used 49 vCPU-minutes."]}}